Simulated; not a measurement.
{"formula": "C6H20CuMnO16", "space_group": "P-1", "property": "magnetic ground state among collinear orders", "method": {"name": "r²SCAN+U+rVV10 (U = 1.7 eV on Mn)", "program": "dft", "known_error": "On oxides and halides with a U in our tests, it told rightly whether a magnet has a net moment or is an antiferromagnet in 158 of 184, missed measured ordered moments by 0.3 μB on average, and gave an order to 10 of 11 that really have none. Its competing phases and elements may have used any of our builds. Put on one zero, their energies agreed within 0.13 meV per atom in nine of ten, but about one magnetic run in fifty ended in another state."}, "notes": ["The moments are spins alone, and a site's is that within a sphere whose radius is about 0.4 of its atom's shortest bond.", "A label such as O2 counts that element's sites, in the structure's order.", "r²SCAN binds monovalent Cu in oxides too weakly against divalent Cu and the metal, by about 0.1 eV for each Cu atom in our test against measurement. So it makes Cu₂O unstable against CuO and Cu, though the real one is stable."], "caution": "Some of these results are doubtful; see the notes after them.", "structure": {"cell": {"a": 5.217, "b": 7.431, "c": 10.147, "alpha": 106.65, "beta": 97.81, "gamma": 96.32}, "sites": [["Cu", "1a", 0, 0, 0], ["Mn", "1b", 0, 0, 0.5], ["H", "2i", 0.1511, 0.5496, 0.3006], ["H", "2i", 0.2354, 0.9739, 0.7412], ["H", "2i", 0.2637, 0.4748, 0.1418], ["H", "2i", 0.2645, 0.9621, 0.2792], ["H", "2i", 0.2841, 0.3591, 0.684], ["H", "2i", 0.2792, 0.2837, 0.8821], ["H", "2i", 0.3232, 0.7991, 0.6362], ["H", "2i", 0.3495, 0.3271, 0.5314], ["H", "2i", 0.4104, 0.8456, 0.3661], ["H", "2i", 0.4774, 0.1748, 0.9454], ["C", "2i", 0.133, 0.6295, 0.8709], ["C", "2i", 0.1429, 0.427, 0.2098], ["C", "2i", 0.2808, 0.2804, 0.2538], ["O", "2i", 0.1789, 0.8753, 0.6493], ["O", "2i", 0.2033, 0.7925, 0.9618], ["O", "2i", 0.2456, 0.1086, 0.1747], ["O", "2i", 0.2454, 0.8928, 0.3476], ["O", "2i", 0.2856, 0.5095, 0.8501], ["O", "2i", 0.302, 0.2614, 0.5978], ["O", "2i", 0.3008, 0.1586, 0.8907], ["O", "2i", 0.4386, 0.3356, 0.367]], "relaxed_in": "r²SCAN+U+rVV10 (U = 1.7 eV on Mn)", "starting_structure": "a measured one from the Crystallography Open Database"}, "values": {"magnetic_order": "ferrimagnetic", "kind_of_order_is_decided_in_this_method": false, "net_moment_μB_per_formula_unit": 4.0, "magnetisation_T": 0.13, "site_moments_μB": {"Cu": -0.71, "Mn": 4.28, "O2": -0.05, "O3": -0.05}, "list_of_orders": [{"order": "the ground state's order (spins opposed in all of the Cu–Mn pairs at 5.07 Å, none of the Cu–Cu pairs at 5.22 Å and none at 7.43 Å)", "energy_meV_per_magnetic_atom": -0.3}, {"order": "spins opposed in all of the Cu–Mn pairs at 5.07 Å, all of the Cu–Cu pairs at 5.22 Å and none at 7.43 Å", "energy_meV_per_magnetic_atom": -0.2}, {"order": "spins opposed in none of the Cu–Mn pairs at 5.07 Å, none of the Cu–Cu pairs at 5.22 Å and all at 7.43 Å", "energy_meV_per_magnetic_atom": -0.2}, {"order": "parallel spins", "energy_meV_per_magnetic_atom": 0}]}, "ground_state": {"method": "r²SCAN+U+rVV10", "program": "dft", "energy_above_hull_meV_per_atom": 48}, "notes_on_the_results": {"notes": ["By their coarse meshes of k-points, the list's energies can be several meV off.", "The lowest orders that were compared lie within 1 meV per magnetic atom of each other, so in this method the crystal would order only below about 10 K, if at all, unless other pairs of spins couple more strongly.", "The magnetic order is undecided, since the lowest states are too close to rank with confidence. One of them has opposed spins and no net moment, and the values are for another. Spins are opposed in all of the Cu–Mn pairs at 5.07 Å and in none of the Cu–Cu pairs at 5.22 Å.", "This is the lowest state found from 12 collinear starts. The list's distances and energies, per Cu or Mn atom, are from rougher runs with fewer k-points, on the structure relaxed from parallel spins. With the full k-points, and relaxed only where that promised a gain, this state lies 0.3 meV per Cu or Mn atom below parallel spins. Relaxing this order promised next to no gain, so its structure is the one to which the parallel start relaxed. The list leaves out further states, from −0.2 up.", "The crystal has moments on Cu, which has no U, and in our tests on such compounds the gap in r²SCAN+U+rVV10 was typically a third of HSE06's."]}}